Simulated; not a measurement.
{"formula": "Zr4C2BiP", "space_group": "P-6m2", "property": "orbital make-up of the electronic states", "method": {"name": "r²SCAN, with Löwdin's projections of the states", "program": "our DFT code", "known_error": "In our tests on 61 crystals, our DFT code and VASP agreed within 0.05 eV on a centre and 1 point on a share nine times in ten, but another choice of orbitals often changes a share by 10 to 60% of itself, and typically moves a centre by 0.1 eV, or by 0.3 for an early metal's d and 0.7 for a metal's p."}, "notes": ["Our DFT code projects the states on free atoms' orbitals, made orthogonal by Löwdin's method, and our own script averages over energy, so counts and shares are approximate.", "A shell's centre is the mean energy of the middle 80% of its filled states, over all its element's atoms, and its marks are the means around their 10% and 90% points. Its count includes its share of the bonds, so a formally empty shell has one too.", "Energies are from the Fermi level, and states are counted down to −17 eV. A shell may have gaps between its marks, so its centre is a mean and needn't be a level. Weight in a distant band can pull a mark far out, and the centre too.", "Densities of states are of both spins, and are converged to about 5%, except beside narrow peaks and in dips. Those at the Fermi level are averaged over about 0.1 eV, so beside a steep edge they take in its tail.", "The rest of the states lies in shells that aren't named, such as most elements' outer s, or in no orbital, as between the atoms. Most metals' empty p shells aren't projected on, so their neighbours' counts and shares take in part of that weight.", "These states are calculated without spin–orbit coupling, which would split Bi 6p."], "structure": {"cell": {"a": 3.456, "c": 13.381}, "sites": [["Zr", "2g", 0, 0, 0.3674], ["Zr", "2h", "1/3", "2/3", 0.1819], ["C", "2i", "2/3", "1/3", 0.2709], ["Bi", "1a", 0, 0, 0], ["P", "1d", "1/3", "2/3", 0.5]], "relaxed_in": "r²SCAN", "starting_structure": "a calculated one from the Open Quantum Materials Database"}, "values": {"filled_shells": {"Zr 4d": {"electrons_per_atom": 2.9, "centre_eV": null, "lower_mark_eV": null, "upper_mark_eV": -0.5}, "C 2p": {"electrons_per_atom": 3.3, "centre_eV": -3.2, "lower_mark_eV": -4.6, "upper_mark_eV": -2.3}, "Bi 6s": {"electrons_per_atom": 1.7, "centre_eV": -11.71, "lower_mark_eV": -13.2, "upper_mark_eV": -7.9}, "Bi 6p": {"electrons_per_atom": 3.4, "centre_eV": -3.55, "lower_mark_eV": null, "upper_mark_eV": -1.3}, "P 3p": {"electrons_per_atom": 3.8, "centre_eV": -2.93, "lower_mark_eV": -4.8, "upper_mark_eV": -1.0}}, "states_at_the_fermi_level_per_eV_per_atom": 0.46, "mean_states_per_eV_per_atom_in_ranges_from_the_fermi_level": {"−1.5 to 0 eV": 0.37, "−0.3 to 0 eV": 0.41, "0 to 0.3 eV": 0.38, "0 to 1.5 eV": 0.42}, "shares_at_the_fermi_level_percent": {"Zr 4d": 68, "Bi 6p": 17, "C 2p": 6, "P 3p": 4, "Bi 6s": 1, "the rest": 5}, "states_at_the_fermi_level_per_eV_per_atom_of_its_element": {"Zr 4d": 0.62, "C 2p": 0.1, "Bi 6s": 0.055, "Bi 6p": 0.61, "P 3p": 0.14}}, "ground_state": {"method": "r²SCAN", "program": "our DFT code", "energy_above_hull_meV_per_atom": 58, "magnetic_order": "none"}, "notes_on_the_results": {"notes": ["Part of Zr 4d lies far down, among the s bands, which pull its lower mark down to −8.1 eV, and can pull its centre too, which comes out at −2.89 eV, so neither is given as a value.", "Part of Bi 6p lies far down, among the s bands, which pull its lower mark down to −6.1 eV, so that isn't given as a value.", "Within 1.5 eV of the Fermi level the density of states, per eV and atom and averaged over about 0.1 eV, is highest (0.62) at the upper end of that range. Within 1.5 eV of the Fermi level it is lowest (0.22) at −1.45 eV."]}, "run_times": {"this_property": ["Our DFT code, r²SCAN single point with density of states (8 atoms, 432 k-points, 2,420-point k-mesh for the density of states): 55 s on 4 vCPUs (AMD EPYC)."]}}